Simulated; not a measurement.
{"series": "Pb on In in InP", "what_changes": "the dopant's concentration, and with it the shape of its ordered array", "about": "These values are gathered from the members' own records, and the series may have further members that aren't given here. A pair of members is compared in the methods that have both. The methods disagree on it if two put it in opposite orders, each by more than any stated margin, and it's otherwise too close to tell if one is within that margin. Signs are counted likewise. A percentage is null where the mean size is within the margin. Agreement between methods doesn't show that they're right.", "quantities": [{"quantity": "free electrons for each dopant, with holes negative", "methods_and_checks": ["Plane-wave PAW calculations in VASP 6.6.1 (our patched build) of ordered supercells with the undoped lattice, on r²SCAN's structures (with rVV10 in a layered host), with no spin–orbit coupling. Our own script unfolds their bands onto the host's."], "members": [{"member": "1.56% of the In sites (3.1×10²⁰ cm⁻³)", "note": "In r²SCAN, TASK and LAK it has a moment. In r²SCAN, TASK and LAK a band edge isn't well defined.", "r²SCAN": 0.0, "TASK": 0.0, "LAK": 0.0}, {"member": "3.12% of the In sites (6.1×10²⁰ cm⁻³)", "note": "In r²SCAN, TASK and LAK it has a moment. In r²SCAN and LAK its carriers are neither clearly free nor clearly bound. In r²SCAN, TASK and LAK a band edge isn't well defined.", "TASK": 0.0}, {"member": "6.25% of the In sites (1.2×10²¹ cm⁻³)", "note": "In HSE06, r²SCAN, TASK and LAK it has a moment. In HSE06, r²SCAN, TASK and LAK its carriers are neither clearly free nor clearly bound. In HSE06, r²SCAN, TASK and LAK a band edge isn't well defined."}]}, {"quantity": "the gap between the cell's own filled and empty bands, at the undoped lattice, in eV", "methods_and_checks": ["Plane-wave PAW calculations in VASP 6.6.1 (our patched build) of ordered supercells with the undoped lattice, on r²SCAN's structures (with rVV10 in a layered host), with no spin–orbit coupling. Our own script unfolds their bands onto the host's. It's over the k-points that were run, and counts the dopant's own bands. It's negative where they overlap, and isn't given where the carriers are clearly free or a band is partly filled. "], "members": [{"member": "1.56% of the In sites (3.1×10²⁰ cm⁻³)", "note": "In r²SCAN, TASK and LAK it has a moment. In r²SCAN, TASK and LAK a band edge isn't well defined.", "r²SCAN": -0.15, "TASK": 0.092, "LAK": 0.157}, {"member": "3.12% of the In sites (6.1×10²⁰ cm⁻³)", "note": "In r²SCAN, TASK and LAK it has a moment. In r²SCAN and LAK its carriers are neither clearly free nor clearly bound. In r²SCAN, TASK and LAK a band edge isn't well defined.", "r²SCAN": -0.245, "TASK": 0.018, "LAK": 0.075}, {"member": "6.25% of the In sites (1.2×10²¹ cm⁻³)", "note": "In HSE06, r²SCAN, TASK and LAK it has a moment. In HSE06, r²SCAN, TASK and LAK its carriers are neither clearly free nor clearly bound. In HSE06, r²SCAN, TASK and LAK a band edge isn't well defined.", "HSE06": -0.075, "r²SCAN": -0.315, "TASK": -0.012, "LAK": 0.042}], "agreement": {"margin": 0.01, "all methods": {"on_each_member's_sign": {"agree": 0, "disagree": 3}, "on_each_pair's_order": {"agree": 3, "disagree": 0}}, "TASK against r²SCAN": {"on_each_member's_sign": {"agree": 1, "disagree": 2}, "on_each_pair's_order": {"agree": 3, "disagree": 0}, "mean_difference": 0.269, "mean_absolute_difference_as_percent_of_the_mean_size": 113.8, "mean_absolute_difference_in_changes_between_members_as_percent_of_their_mean_size": 37.0}, "LAK against r²SCAN": {"on_each_member's_sign": {"agree": 0, "disagree": 3}, "on_each_pair's_order": {"agree": 3, "disagree": 0}, "mean_difference": 0.328, "mean_absolute_difference_as_percent_of_the_mean_size": 138.6, "mean_absolute_difference_in_changes_between_members_as_percent_of_their_mean_size": 30.3}}}, {"quantity": "the lattice's mean linear strain over the dopants' density, in Å³", "methods_and_checks": ["r²SCAN in VASP 6.6.1 (our patched build): the stress of an ordered supercell, relaxed at the undoped lattice, over the host's stiffness. Against measured lattices, for 17 dopants in Si, Ge, diamond, GaAs, GaSb and two oxides, the median error in the strain over the dopants' density was 0.25 Å³, or 9%, with every sign right, which passed our check. In those oxides, Nb's in SrTiO₃ was 1% too large, and Sn's in In₂O₃ 37% too small. It has no layered host."], "members": [{"member": "1.56% of the In sites (3.1×10²⁰ cm⁻³)", "note": "In r²SCAN, TASK and LAK it has a moment. In r²SCAN, TASK and LAK a band edge isn't well defined.", "r²SCAN": 4.12}, {"member": "3.12% of the In sites (6.1×10²⁰ cm⁻³)", "note": "In r²SCAN, TASK and LAK it has a moment. In r²SCAN and LAK its carriers are neither clearly free nor clearly bound. In r²SCAN, TASK and LAK a band edge isn't well defined.", "r²SCAN": 4.01}, {"member": "6.25% of the In sites (1.2×10²¹ cm⁻³)", "note": "In HSE06, r²SCAN, TASK and LAK it has a moment. In HSE06, r²SCAN, TASK and LAK its carriers are neither clearly free nor clearly bound. In HSE06, r²SCAN, TASK and LAK a band edge isn't well defined.", "r²SCAN": 4.0}]}]}